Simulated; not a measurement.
{"formula": "Ag5Al3", "space_group": "Pmm2", "property": "Bader charges", "method": {"name": "r²SCAN, with Bader's analysis of the density", "program": "our DFT code", "known_error": "In our tests on over 100 crystals, our DFT code's and VASP's mean charges of an element differed by 0.01 e in the median, and by about 0.3 e at most, in perchlorates, where our DFT code's match a calculation with all the electrons."}, "notes": ["Sites are numbered by element in the order of the structure's list, and are given only where an element's atoms differ by 0.05 e or more.", "A Bader charge is not an oxidation state: in a salt it's usually smaller, and in an alloy it also counts how the atoms share the space.", "Our own script averages the atoms' charges, and gives any maximum of the density on a bond between two like atoms of a non-metal or metalloid to those atoms.", "Electrons between the atoms, as in an electride, count as an atom's unless the density has a maximum there."], "values": {"mean_charges_e": {"Ag": -0.52, "Al": 0.87}, "charges_of_unlike_sites_e": {"Ag1": -0.41, "Ag2": -0.5, "Ag3": -0.78, "Ag4": -0.46}, "mean_basin_volumes_Å3": {"Ag": 19.1, "Al": 12.3}}, "structure": {"cell": {"a": 3.941, "b": 5.944, "c": 5.65}, "sites": [["Ag", "1a", 0, 0, 0], ["Ag", "1a", 0, 0, 0.491], ["Ag", "1b", 0, 0.5, 0.0227], ["Ag", "2h", 0.5, 0.2571, 0.74], ["Al", "1b", 0, 0.5, 0.5109], ["Al", "2h", 0.5, 0.247, 0.2438]], "relaxed_in": "r²SCAN", "starting_structure": "a calculated one from the Alexandria database"}, "ground_state": {"method": "r²SCAN", "program": "our DFT code", "energy_above_hull_meV_per_atom": 37, "magnetic_order": "none"}, "notes_on_the_results": {"notes": ["The remaining notes are on the crystal's structure and ground state.", "Another structure of this formula, one from Alexandria in space group C2/m, lies 16 meV per atom below the crystal."]}, "run_times": {"this_property": ["Our DFT code, r²SCAN single point with Bader charges (8 atoms, 648 k-points): 57 s on 4 vCPUs (Intel Xeon)."]}}